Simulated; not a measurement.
{"formula": "Nb3Mn", "space_group": "Immm", "property": "orbital make-up of the electronic states", "method": {"name": "r²SCAN, with Löwdin's projections of the states", "program": "our DFT code", "known_error": "In our tests on 61 crystals, our DFT code and VASP agreed within 0.05 eV on a centre and 1 point on a share nine times in ten, but another choice of orbitals often changes a share by 10 to 60% of itself, and typically moves a centre by 0.1 eV, or by 0.3 for an early metal's d and 0.7 for a metal's p."}, "notes": ["Our DFT code projects the states on free atoms' orbitals, made orthogonal by Löwdin's method, and our own script averages over energy, so counts and shares are approximate.", "A shell's centre is the mean energy of the middle 80% of its filled states, over all its element's atoms, and its marks are the means around their 10% and 90% points. Its count includes its share of the bonds, so a formally empty shell has one too.", "Energies are from the Fermi level, and states are counted down to −12 eV, or −17 for Nb 4d. A shell may have gaps between its marks, so its centre is a mean and needn't be a level. Weight in a distant band can pull a mark far out, and the centre too.", "Densities of states are of both spins, and are converged to about 5%, except beside narrow peaks and in dips. Those at the Fermi level are averaged over about 0.1 eV, so beside a steep edge they take in its tail.", "The rest of the states lies in shells that aren't named, such as most elements' outer s, or in no orbital, as between the atoms. Most metals' empty p shells aren't projected on, so their neighbours' counts and shares take in part of that weight.", "The remaining notes are on the crystal's structure and ground state.", "r²SCAN can give a metal moments that are too large, or that the real one lacks, and can choose the wrong order."], "caution": "The crystal's structure or ground state is in some doubt; see the notes after the results.", "structure": {"cell": {"a": 3.296, "b": 4.618, "c": 8.868}, "sites": [["Nb", "2a", 0, 0, 0], ["Nb", "4j", 0.5, 0, 0.2498], ["Mn", "2c", 0.5, 0.5, 0]], "relaxed_in": "r²SCAN", "starting_structure": "a calculated one from the Alexandria database"}, "values": {"filled_shells": {"Nb 4d": {"electrons_per_atom": 4.3, "centre_eV": -1.9, "lower_mark_eV": -3.7, "upper_mark_eV": -0.4}, "Mn 3d": {"electrons_per_atom": 5.6, "centre_eV": -2.39, "lower_mark_eV": -3.6, "upper_mark_eV": -0.7}}, "states_at_the_fermi_level_per_eV_per_atom": 0.93, "mean_states_per_eV_per_atom_in_ranges_from_the_fermi_level": {"−1.5 to 0 eV": 1.26, "−0.3 to 0 eV": 1.05, "0 to 0.3 eV": 0.83, "0 to 1.5 eV": 0.85}, "shares_at_the_fermi_level_percent": {"Nb 4d": 63, "Mn 3d": 19, "the rest": 17}, "states_at_the_fermi_level_per_eV_per_atom_of_its_element": {"Nb 4d": 0.79, "Mn 3d": 0.73}}, "ground_state": {"method": "r²SCAN", "program": "our DFT code", "energy_above_hull_meV_per_atom": 85, "magnetic_order": "antiferromagnetic"}, "notes_on_the_results": {"notes": ["Within 1.5 eV of the Fermi level the density of states, per eV and atom and averaged over about 0.1 eV, is highest (1.47) at −0.45 eV. Within 1.5 eV of the Fermi level it is lowest (0.61) at the upper end of that range.", "The remaining notes are on the crystal's structure and ground state.", "In its magnetic order, a distortion strains the crystal by up to 0.9%, which is averaged out in the structure that is given."]}, "run_times": {"this_property": ["Our DFT code, r²SCAN single point with density of states (8 atoms, 12×12×12 k-mesh, 21×21×21 k-mesh for the density of states, spin-polarised): 2.8 min on 16 vCPUs (AMD EPYC)."]}}